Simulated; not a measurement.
{"formula": "Pd4Pt5Zn", "space_group": "P4/mmm", "property": "plasma frequency and Fermi velocity", "method": {"name": "r²SCAN", "program": "The DFT code and BoltzTraP2 26.3.1", "known_error": "In our tests on 28 metals, its plasma frequencies missed the measured ones by 13% in the median and were mostly too high, most of all in the magnets Fe and FeSn, at 1.7 and 2.6 times the measured."}, "notes": ["BoltzTraP2 interpolated the bands from 6125 irreducible k-points. The sums over the Fermi surface are at 300 K, without spin–orbit coupling. The plasma frequency is Drude's, unscreened. All electrons are taken to have one mean free path λ, which isn't calculated. Correlations that make electrons heavier are left out."], "structure": {"cell": {"a": 2.774, "c": 19.345}, "sites": [["Pd", "2g", 0, 0, 0.101], ["Pd", "2g", 0, 0, 0.3042], ["Pt", "1c", 0.5, 0.5, 0], ["Pt", "2h", 0.5, 0.5, 0.2019], ["Pt", "2h", 0.5, 0.5, 0.4079], ["Zn", "1b", 0, 0, 0.5]], "relaxed_in": "r²SCAN", "starting_structure": "a calculated one from the Alexandria database"}, "values": {"plasma_frequency_eV": 6.1, "rms_fermi_velocity_1e5_m_per_s": 3.83, "resistivity_times_mean_free_path_1e-16_ohm_m2": 6.42, "lowest_plasma_frequency_eV": 4.66, "highest_plasma_frequency_eV": 6.7, "resistivity_times_mean_free_path_along_best_axis_1e-16_ohm_m2": 5.12, "resistivity_times_mean_free_path_along_worst_axis_1e-16_ohm_m2": 13.1}, "ground_state": {"method": "r²SCAN", "program": "dft", "energy_above_hull_meV_per_atom": 27, "magnetic_order": "none"}, "notes_on_the_results": {"notes": ["The plasma frequency is 6.70 eV in the ab plane and 4.66 along c, with a root mean square of 6.10. On their own k-mesh, these sums have 1.44 states per eV and atom at the Fermi level.", "The resistivity times λ is 5.12 × 10⁻¹⁶ Ω m² in the ab plane and 13.1 along c, with a harmonic mean of 6.42."]}, "run_times": {"this_property": ["r²SCAN single point with band energies (10 atoms, 288 k-points, bands at 77 k-points): 23 s on 4 vCPUs (AMD EPYC).", "r²SCAN single point with band energies, 20 runs (10 atoms, 288 k-points): from 11 s (bands at 161 k-points) to 23 s (bands at 766 k-points) on 16 vCPUs (AMD EPYC), summing to 6.3 min.", "BoltzTraP2, band interpolation and Boltzmann transport, 5 runs (10 atoms, 22 bands): from 16 s (161 irreducible k-points) to 57 s (2,304 irreducible k-points) on 4 vCPUs (Intel Xeon), summing to 2.2 min.", "BoltzTraP2, band interpolation and Boltzmann transport (10 atoms, 22 bands, 6,125 irreducible k-points): 3.5 min on 32 vCPUs (AMD EPYC).", "Together these used 3.7 vCPU-hours."]}}